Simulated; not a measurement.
{"molecule": "Y(NMe2)3", "what": "How tris(dimethylamido)yttrium ionises, takes up an electron and breaks into ions, in the gas", "formula": "C6H18N3Y", "ligands": {"NMe2": "dimethylamido"}, "about": "Each species is calculated as one molecule in vacuum, in its lowest form found. Molecules are chosen to fill series, and some have never been made.", "series": ["The ions of M(NMe2)3, in the gas", "The ions of Y(NMe2)2X, in the gas", "The ions of YX3, in the gas", "The ions of YH₃₋ₙ(NMe2)ₙ, in the gas", "The ions of YCl₃₋ₙ(NMe2)ₙ, in the gas", "The ions of Y(NH2)₃₋ₙ(NMe2)ₙ, in the gas", "The ions of Y(NMe2)₃₋ₙ(OH)ₙ, in the gas", "Ions by the loss of NMe2 from M(NMe2)3, in the gas", "Ions by the loss of NMe2 from Y(NMe2)2X, in the gas", "Ions by the loss of X from Y(NMe2)2X, in the gas", "Ions by the loss of X from YX3, in the gas"], "method": {"program": "PySCF 2.15.1, with density fitting. Our own code converges most of its orbitals, by direct minimisation, moves the atoms, and does some of its sums in a faster order.", "structures": "Relaxed in ωB97X-D3(BJ) and def2-TZVP (def2-SVP on C and H past 12 atoms), with core potentials beyond Kr, and with diffuse s and p functions for an anion. Differences of its forces gave the harmonic vibrations. Hirshfeld's charges and spins rest on spherical, spin-restricted Hartree–Fock atoms in their ground configurations, with fractional fillings.", "search": "A neutral's shapes, conformers and spins were searched with the learned potential OrbMol-v2, and then with DFT. Each ion was relaxed in its likely spins, first in def2-SVP, from the neutral's structure, from forms that the potential proposed and, with up to 8 atoms, from stretched and bent ones. NMe2⁺ also started with a hydrogen moved on to the radical's N, O or S. An ion is given in the lowest form that any start reached, even if its bonds changed. Other isomers weren't searched for, and may lie lower.", "energies": "Differences of single points on those structures, with all electrons and scalar relativity (X2C), in x2c-TZVPPall with diffuse s, p and d functions (on H, x2c-TZVPall with a diffuse s). Each electronic state is the lowest found in ωB97X-D3(BJ), and the other methods start from it. Open shells are unrestricted, and so is a singlet where that was found to lower it. The main method is ωB97M-V, whose VV10 term is added after convergence, and B2GP-PLYP is a double hybrid. Each species has the spin that is lowest in ωB97M-V, unless all three other functionals put another lower. PBE0, and r²SCAN more so, tend to spread a hole or an extra electron too widely, which makes such ions too stable. An anion counts only if it holds its electron, in ωB97M-V and at its own structure, since the energy of one that doesn't depends on the basis.", "shared_terms": "Every method's value includes the same spin–orbit shift, from two-component X2C with Boettger's screening, in a split-valence basis, with 30% exact and 70% non-collinear Slater exchange, whose spin part is scaled where a transition metal's spin would otherwise change. In tests that scaling itself lowered a state by up to 0.14 eV (2% of an ionisation energy), and which states had it isn't recorded. The shift can also miss much of a degenerate level's lowering, which matters most in small radicals of heavy metals. Adiabatic values and thresholds are for 0 K, with the same unscaled zero-point energies. Vertical ones have none. An affinity is positive where the anion lies below the neutral.", "neutrals_whose_search_was_refined_in_PBE0-D3(BJ)_in_dft": ["Y(NMe2)3", "Y(NMe2)2", "NMe2"]}, "checks_against_measurements": ["On 24 measured vertical ionisation energies of transition metals' compounds (d⁰ and d¹⁰ halides and oxides, metallocenes and two carbonyls), ωB97M-V is off by a mean of 0.22 eV (2.3%), which passes the limit of 5% that was set beforehand, as do its trends. It had no case like this one, so this counts as unchecked.", "On 23 measured adiabatic ionisation energies of transition metals' compounds (small oxides, carbonyls, Cp compounds and three monofluorides), ωB97M-V is off by a mean of 0.22 eV (2.9%), which passes the limit of 5% that was set beforehand, as do its trends. It had no case like this one, so this counts as unchecked.", "On 36 measured adiabatic electron affinities of transition metals' compounds (mostly oxides and carbonyls, with only two halides), ωB97M-V is off by a mean of 0.20 eV (9.8%), which passes the limit of 12% that was set beforehand, as do its trends. It had no case like this one, so this counts as unchecked.", "On 14 measured vertical detachment energies (two thirds of them of metal halides' closed-shell anions), ωB97M-V is off by a mean of 0.13 eV (2.7%), but that is too few to judge. It gave no value for 1 more. Its mean signed error is -2.0%, and its largest is 0.22 eV. Its differences between related molecules are 17% off, and 5 of the 5 that are clearly not zero have the right sign. The other methods' mean errors are PBE0-D3(BJ) 11.1% on 14, r²SCAN-D4 15.0% on 14, B2GP-PLYP-D3(BJ) 5.4% on 14, CCSD(T) 1.2% on 14.", "On 16 measured thresholds of dissociative ionisation (of halomethanes, three hydrides and three carbonyls), ωB97M-V is off by a mean of 0.25 eV (2.1%), which passes the limit of 3% that was set beforehand, as do its trends. It had no case like this one, so this counts as unchecked.", "Vertical affinities and the other thresholds have no check of their own."], "check_of_the_search": "120 of these molecules, of up to 25 atoms, were drawn at random and calculated again from other starts, with twice the search. Of 63 main-group ones, 59 kept their ionisation energies and adiabatic affinity within 0.05 eV (about 0.5% of an ionisation energy), and in 1 a value changed by over 0.2 eV or only one search found the ion. Of 57 with a transition metal, 54 kept their ionisation energies and adiabatic affinity within 0.05 eV (about 0.5% of an ionisation energy), and in none a value changed by over 0.2 eV or only one search found the ion.", "check_in_a_second_code": "Psi4 1.11 repeated ωB97M-V's single points for 56 small molecules drawn at random, from its own first guess and with no search for the electronic state. Of 99 adiabatic ionisation energies and affinities, 88 agree within 0.02 eV (about 0.2% of an ionisation energy, or 1% of an affinity), and 9 differ by over 0.1 eV. In 8 of those Psi4's total energies are the higher, as they would be if it stopped in a higher state. The median difference is 0.3 meV. ", "ionisation": {"vertical_ionisation_energy": {"eV": {"ωB97M-V": 7.43, "PBE0-D3(BJ)": 6.82, "r²SCAN-D4": 6.48, "B2GP-PLYP-D3(BJ)": 7.41}, "agreement": "They agree on its sign, and span 0.95 eV (13% of ωB97M-V's).", "of_which_eV": {"spin–orbit": 0.0}}, "adiabatic_ionisation_energy": {"eV": {"ωB97M-V": 6.86, "PBE0-D3(BJ)": 6.66, "r²SCAN-D4": 6.51, "B2GP-PLYP-D3(BJ)": 6.83}, "agreement": "They agree on its sign, and span 0.35 eV (5% of ωB97M-V's).", "of_which_eV": {"zero-point": -0.03, "spin–orbit": 0.0}}, "the_ion's_relaxation_from_the_neutral's_structure_in_ωB97M-V_eV": -0.55, "the_orbital_that_is_emptied_in_ωB97M-V": {"percent_on": {"N 2p": 74, "H 1s": 18}, "rms_radius_Å": 1.9, "without_that_electron_it_is_a": "doublet"}}, "attachment": {"vertical_electron_affinity": {"eV": {"ωB97M-V": 0.03, "PBE0-D3(BJ)": 0.23, "r²SCAN-D4": 0.3, "B2GP-PLYP-D3(BJ)": 0.14}, "agreement": "They leave its sign open, as one is within 0.05 eV of zero, and span 0.27 eV.", "of_which_eV": {"spin–orbit": 0.0}}, "adiabatic_electron_affinity": {"eV": {"ωB97M-V": 0.34, "PBE0-D3(BJ)": 0.52, "r²SCAN-D4": 0.57, "B2GP-PLYP-D3(BJ)": 0.45}, "agreement": "They agree on its sign, and span 0.23 eV (68% of ωB97M-V's).", "of_which_eV": {"zero-point": 0.08, "spin–orbit": 0.0}}, "anion's_vertical_detachment_energy": {"eV": {"ωB97M-V": 0.53, "PBE0-D3(BJ)": 0.69, "r²SCAN-D4": 0.69, "B2GP-PLYP-D3(BJ)": 0.63}, "agreement": "They agree on its sign, and span 0.16 eV (30% of ωB97M-V's).", "of_which_eV": {"spin–orbit": 0.0}}, "the_ion's_relaxation_from_the_neutral's_structure_in_ωB97M-V_eV": -0.22, "the_extra_electron's_orbital_in_the_relaxed_anion_in_ωB97M-V": {"percent_on": {"Y 5s": 41, "Y 4d": 19, "beyond the free atoms' filled and partly filled shells": 33}, "rms_radius_Å": 2.8, "without_that_electron_it_is_a": "singlet"}}, "breaking": {"a_threshold_is": "The least energy that an electron has to bring, for two parts at rest in their lowest forms. An ion can appear later than that, since no barrier or rate of breaking is calculated, and attachment happens only at the molecule's resonances, which aren't calculated either. A negative threshold means that the step gives out energy. To break a bond into neutrals or an ion pair, an electron usually has to excite the molecule first, which can take several eV more than the energy given. Only the breaks that are listed were calculated, and another, such as one within a ligand or the loss of H2 or HX, may need less.", "breaks": [{"parts": [{"species": "Y(NMe2)2", "name": "bis(dimethylamido)yttrium", "spins": {"Y(NMe2)2": "doublet", "Y(NMe2)2⁺": "singlet", "Y(NMe2)2⁻": "singlet"}, "in_ωB97M-V_eV": {"adiabatic ionisation energy": 5.11, "adiabatic electron affinity": 0.76}}, {"species": "NMe2", "name": "dimethylaminyl radical", "spins": {"NMe2": "doublet", "NMe2⁺": "singlet", "NMe2⁻": "singlet"}, "in_ωB97M-V_eV": {"adiabatic ionisation energy, to NMe2⁺ (rearranged)": 5.76, "adiabatic electron affinity": 0.47}, "notes": ["NMe2⁺ has 1 stretched or broken C–H bond (1.97 Å) and 1 new N–H contact at a bonding distance (1.02 Å).", "In the search's def2-SVP, the lowest form with the neutral's bonds is a triplet 3.2 eV higher, which may not be a minimum."]}], "thresholds": [{"bond dissociation energy at 0 K": "Y(NMe2)3 → Y(NMe2)2 + NMe2", "eV": {"ωB97M-V": 3.57, "PBE0-D3(BJ)": 3.34, "r²SCAN-D4": 3.27, "B2GP-PLYP-D3(BJ)": 3.54}, "agreement": "They agree on its sign, and span 0.30 eV (8% of ωB97M-V's).", "of_which_eV": {"zero-point": -0.11, "spin–orbit": 0.0}}, {"dissociative ionisation": "e⁻ + Y(NMe2)3 → Y(NMe2)2⁺ + NMe2 + 2 e⁻", "eV": {"ωB97M-V": 8.69, "PBE0-D3(BJ)": 8.51, "r²SCAN-D4": 8.4, "B2GP-PLYP-D3(BJ)": 8.71}, "agreement": "They agree on its sign, and span 0.31 eV (4% of ωB97M-V's).", "of_which_eV": {"zero-point": -0.08, "spin–orbit": 0.0}, "dissociation_energy_of_Y(NMe2)3⁺_into_these_in_ωB97M-V_eV": 1.83}, {"dissociative ionisation": "e⁻ + Y(NMe2)3 → Y(NMe2)2 + NMe2⁺ (rearranged) + 2 e⁻", "eV": {"ωB97M-V": 9.33, "PBE0-D3(BJ)": 9.23, "r²SCAN-D4": 9.26, "B2GP-PLYP-D3(BJ)": 9.27}, "agreement": "They agree on its sign, and span 0.10 eV (1% of ωB97M-V's).", "of_which_eV": {"zero-point": 0.04, "spin–orbit": 0.0}, "dissociation_energy_of_Y(NMe2)3⁺_into_these_in_ωB97M-V_eV": 2.47}, {"dissociative attachment": "e⁻ + Y(NMe2)3 → Y(NMe2)2⁻ + NMe2", "eV": {"ωB97M-V": 2.81, "PBE0-D3(BJ)": 2.72, "r²SCAN-D4": 2.69, "B2GP-PLYP-D3(BJ)": 2.85}, "agreement": "They agree on its sign, and span 0.16 eV (6% of ωB97M-V's).", "of_which_eV": {"zero-point": -0.15, "spin–orbit": 0.0}, "dissociation_energy_of_Y(NMe2)3⁻_into_these_in_ωB97M-V_eV": 3.15}, {"dissociative attachment": "e⁻ + Y(NMe2)3 → Y(NMe2)2 + NMe2⁻", "eV": {"ωB97M-V": 3.1, "PBE0-D3(BJ)": 2.94, "r²SCAN-D4": 2.87, "B2GP-PLYP-D3(BJ)": 3.08}, "agreement": "They agree on its sign, and span 0.23 eV (7% of ωB97M-V's).", "of_which_eV": {"zero-point": -0.18, "spin–orbit": 0.0}, "dissociation_energy_of_Y(NMe2)3⁻_into_these_in_ωB97M-V_eV": 3.44}, {"ion pair": "e⁻ + Y(NMe2)3 → Y(NMe2)2⁺ + NMe2⁻ + e⁻", "eV": {"ωB97M-V": 8.22, "PBE0-D3(BJ)": 8.12, "r²SCAN-D4": 8.0, "B2GP-PLYP-D3(BJ)": 8.25}, "agreement": "They agree on its sign, and span 0.25 eV (3% of ωB97M-V's).", "of_which_eV": {"zero-point": -0.15, "spin–orbit": 0.0}}]}], "notes": ["In ωB97M-V the lowest dissociative ionisation here is e⁻ + Y(NMe2)3 → Y(NMe2)2⁺ + NMe2 + 2 e⁻, at 8.69 eV. It's the lowest in the other methods too.", "In ωB97M-V the lowest dissociative attachment here is e⁻ + Y(NMe2)3 → Y(NMe2)2⁻ + NMe2, at 2.81 eV. It's the lowest in the other methods too."]}, "structures": [{"species": "Y(NMe2)3", "spin": "singlet", "in_ωB97X-D3(BJ)": {"parts": [{"part": "Y", "count": 1, "Hirshfeld_charge_e": 0.81}, {"part": "NMe2", "count": 3, "distances_Å": {"Y–N": 2.155}, "Hirshfeld_charge_e": -0.27}], "angles_degrees": {"N–Y–N": [120]}, "zero_point_energy_eV": 6.64, "atoms_Å": "Y 0.000 0.000 0.000; C -3.228 -0.297 0.977; N -2.154 -0.045 0.046; C -2.666 0.326 -1.261; H -3.884 0.589 1.111; H -3.884 -1.132 0.650; H -2.832 -0.560 1.972; H -3.297 -0.467 -1.715; H -1.835 0.510 -1.973; H -3.275 1.253 -1.241; C 0.239 -1.348 2.631; N 1.118 -0.622 1.734; C 2.449 -0.508 2.282; H 0.123 -0.856 3.620; H -0.781 -1.435 2.202; H 0.585 -2.385 2.824; H 3.106 0.057 1.602; H 2.921 -1.499 2.453; H 2.457 0.020 3.259; C 0.705 1.810 -2.773; N 1.012 0.997 -1.620; C 2.444 0.809 -1.475; H -0.383 1.964 -2.866; H 1.057 1.349 -3.721; H 1.174 2.815 -2.715; H 2.672 0.175 -0.593; H 2.901 0.300 -2.350; H 2.995 1.761 -1.330"}}, {"species": "Y(NMe2)3⁺", "spin": "doublet", "⟨S²⟩_in_ωB97M-V": 0.76, "starts_relaxed": {"by the learned potential": 28, "by DFT": 3}, "in_ωB97X-D3(BJ)": {"parts": [{"part": "Y", "count": 1, "Hirshfeld_charge_e": 0.91, "Hirshfeld_spin": 0.01}, {"part": "NMe2", "count": 1, "distances_Å": {"Y–N": 2.08}, "Hirshfeld_charge_e": -0.12, "Hirshfeld_spin": 0.04}, {"part": "NMe2", "count": 1, "distances_Å": {"Y–N": 2.4}, "Hirshfeld_charge_e": 0.35, "Hirshfeld_spin": 0.95}, {"part": "NMe2", "count": 1, "distances_Å": {"Y–N": 2.08}, "Hirshfeld_charge_e": -0.13, "Hirshfeld_spin": 0.0}], "angles_degrees": {"N–Y–N": [99, 104, 116]}, "zero_point_energy_eV": 6.614, "atoms_Å": "Y 0.000 0.000 0.000; C -2.851 -0.369 -0.397; N -1.939 -0.205 0.722; C -2.609 -0.234 2.010; H -3.367 -1.348 -0.394; H -3.626 0.420 -0.437; H -2.303 -0.309 -1.368; H -3.130 -1.195 2.176; H -3.360 0.572 2.099; H -1.877 -0.105 2.822; C -0.364 -2.817 -1.988; N 0.324 -2.210 -0.878; C 1.122 -3.126 -0.101; H -0.804 -2.059 -2.651; H -1.183 -3.453 -1.597; H 0.308 -3.474 -2.567; H 0.532 -4.020 0.172; H 1.976 -3.478 -0.712; H 1.504 -2.638 0.805; C 2.787 0.073 0.788; N 1.492 0.205 1.435; C 1.590 0.417 2.868; H 3.366 -0.797 1.153; H 2.668 -0.078 -0.312; H 3.421 0.971 0.909; H 2.101 -0.424 3.372; H 0.585 0.512 3.308; H 2.150 1.339 3.108"}}, {"species": "Y(NMe2)3⁻", "spin": "doublet", "⟨S²⟩_in_ωB97M-V": 0.75, "starts_relaxed": {"by the learned potential": 28, "by DFT": 3}, "in_ωB97X-D3(BJ)": {"parts": [{"part": "Y", "count": 1, "Hirshfeld_charge_e": 0.22, "Hirshfeld_spin": 0.85}, {"part": "NMe2", "count": 3, "distances_Å": {"Y–N": 2.188}, "Hirshfeld_charge_e": -0.41, "Hirshfeld_spin": 0.05}], "angles_degrees": {"N–Y–N": [107]}, "zero_point_energy_eV": 6.557, "atoms_Å": "Y 0.000 0.000 0.000; C -2.871 0.959 1.333; N -2.089 0.627 0.173; C -2.814 0.858 -1.050; H -3.199 2.026 1.341; H -3.801 0.349 1.418; H -2.285 0.794 2.253; H -3.740 0.243 -1.134; H -2.190 0.605 -1.930; H -3.128 1.922 -1.175; C 0.205 -0.851 3.001; N 0.838 -0.007 2.022; C 1.887 0.790 2.596; H -0.257 -0.276 3.839; H -0.607 -1.448 2.540; H 0.905 -1.582 3.468; H 2.338 1.444 1.830; H 2.709 0.175 3.033; H 1.525 1.452 3.418; C 0.548 2.782 -1.699; N 1.044 1.564 -1.120; C 2.475 1.453 -1.238; H -0.547 2.848 -1.582; H 0.770 2.866 -2.790; H 0.983 3.693 -1.224; H 2.836 0.512 -0.779; H 2.829 1.442 -2.295; H 3.018 2.287 -0.732"}}], "run_times": ["ωB97X-D3(BJ) relaxations of a neutral species, with its vibrations, and its single points in four functionals and with spin–orbit coupling, and its ions at that structure, its Hartree–Fock orbitals and its dipole in small fields, in PySCF (28 atoms): 1,780 s on 16 vCPUs (Intel Xeon).", "search over the ions' shapes, conformers and spins, with the learned potential OrbMol-v2, 3 runs (9 to 28 atoms): 78 to 162 s each on 4 vCPUs (AMD EPYC).", "ωB97X-D3(BJ) relaxations of a cation, with its vibrations, and its single points in four functionals and with spin–orbit coupling, in PySCF (28 atoms): 2,098 s on 16 vCPUs (AMD EPYC).", "ωB97X-D3(BJ) relaxations of an anion, with its vibrations, and its single points in four functionals and with spin–orbit coupling, in PySCF (28 atoms): 2,195 s on 16 vCPUs (Intel Xeon).", "ωB97X-D3(BJ) relaxations of a neutral species, with its vibrations, and its single points in four functionals and with spin–orbit coupling, and its ions at that structure, its Hartree–Fock orbitals and its dipole in small fields, in PySCF (19 atoms): 1,304 s on 8 vCPUs (AMD EPYC).", "ωB97X-D3(BJ) relaxations of a cation, with its vibrations, and its single points in four functionals and with spin–orbit coupling, in PySCF (19 atoms): 756 s on 8 vCPUs (AMD EPYC).", "ωB97X-D3(BJ) relaxations of an anion, with its vibrations, and its single points in four functionals and with spin–orbit coupling, in PySCF (19 atoms): 1,521 s on 8 vCPUs (Intel Xeon).", "ωB97X-D3(BJ) relaxations of a neutral species, with its vibrations, and its single points in four functionals and with spin–orbit coupling, and its ions at that structure, its Hartree–Fock orbitals and its dipole in small fields, in PySCF (9 atoms): 333 s on 4 vCPUs (AMD EPYC).", "ωB97X-D3(BJ) relaxations of a cation, with its vibrations, and its single points in four functionals and with spin–orbit coupling, in PySCF (9 atoms): 185 s on 4 vCPUs (Intel Xeon).", "ωB97X-D3(BJ) relaxations of an anion, with its vibrations, and its single points in four functionals and with spin–orbit coupling, in PySCF (9 atoms): 236 s on 4 vCPUs (AMD EPYC)."]}